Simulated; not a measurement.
{"formula": "TiNb4", "space_group": "Fmmm", "property": "surface energy and work function", "of": {"face": "(1 1 1)", "termination": "Nb, with Nb at 0.55 Å and Ti at 1.09 Å beneath it as cut"}, "method": {"name": "r²SCAN on a slab", "program": "dft", "known_error": "In our r²SCAN tests on four faces of Fe and Ni, work functions were 0.25 to 1.0 eV too low, and Fe's mean surface energy matched measurement; other magnets' are untested."}, "notes": ["The slab was started in the crystal's magnetic order, and no other was tried at the face.", "The surface stress is rough: in our test on one face of a metal, it went from 0.8 to 1.9 N/m with the mesh and the thickness.", "The moments are sizes, for each element's outermost atoms, however deep those lie. Each is within a sphere whose radius is about 0.4 of its atom's shortest bond, so a change in that bond at the face changes the value by that alone.", "The slab is bare and stoichiometric. A learned potential (PET-OMat) chose its cut and starting positions, from which r²SCAN relaxed it. A reconstruction may have been missed, and no other thickness was tried.", "The remaining notes are on the crystal's structure and ground state.", "r²SCAN can give a metal moments that are too large, or that the real one lacks, and can choose the wrong order."], "caution": "The crystal's structure or ground state is in some doubt; see the notes after the results.", "values": {"surface_energy_J_per_m2": 2.38, "work_function_eV": 3.9, "tensile_surface_stress_averaged_over_directions_N_per_m": 1.4, "outer_atoms_move_out_from_slab_middle_A": {"Nb": -0.23}, "moment_within_spheres_of_topmost_atoms_μB": {"Ti": 0.82}, "their_moment_within_spheres_in_the_crystal_μB": {"Ti": 0.6}}, "structure": {"cell": {"a": 3.314, "b": 4.542, "c": 23.775}, "sites": [["Ti", "4a", 0, 0, 0], ["Nb", "8i", 0, 0, 0.1996], ["Nb", "8i", 0, 0, 0.401]], "relaxed_in": "r²SCAN", "starting_structure": "a calculated one, made by putting other elements into a structure from the Materials Project or the Crystallography Open Database and relaxing it with the learned potential PET-OMat", "slab": {"atoms": 20, "thickness_A": 10.8, "surface_cell": {"a": 2.76, "b": 12.0, "gamma": 85.6}}}, "ground_state": {"method": "r²SCAN", "program": "dft", "energy_above_hull_meV_per_atom": 16, "magnetic_order": "antiferromagnetic"}, "notes_on_the_results": {"notes": ["The cut breaks 42.4 Nb–Nb (2.86 to 3.31 Å), 12.1 Ti–Nb (2.88 to 3.27 Å) and 6.1 Ti–Ti (2.86 to 3.31 Å) bonds per nm², for the two new faces together.", "Another cut of this face gives 2.4 J/m².", "The remaining notes are on the crystal's structure and ground state.", "In its magnetic order, a distortion strains the crystal by up to 2.0%, which is averaged out in the structure that is given."]}, "run_times": {"this_property": ["The learned potential PET-OMat, first guess at the structure, which DFT may not use (10 atoms): 8 s on 4 vCPUs (AMD EPYC).", "The learned potential PET-OMat, screening and relaxations of candidate slabs, 3 runs (at most 96 atoms): from 46 s (1 face) to 99 s (14 faces) on 16 vCPUs (AMD EPYC), summing to 3.2 min.", "r²SCAN relaxation in a fixed cell, 4 runs (spin-polarised, cell with vacuum): from 57 s (10 atoms, 98 k-points, 7 steps) to 21 min (40 atoms, 28 k-points, 6 steps) on 16 vCPUs (Intel Xeon), summing to 35 min.", "r²SCAN single point, 8 runs (spin-polarised): from 70 s (10 atoms, 1,200 k-points) to 10 min (30 atoms, 100 k-points, cell with vacuum) on 16 vCPUs (Intel Xeon), summing to 32 min.", "Together these used 19 vCPU-hours.", "These runs were for 4 cuts of its faces together."]}}